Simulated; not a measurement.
{"formula": "CoSi3P3", "space_group": "P2_1", "property": "quasiparticle band gap", "method": {"name": "G₀W₀ from r²SCAN with the DFT code's correction for the incomplete basis, without phonons or spin–orbit coupling", "program": "The DFT code, with the basis correction from", "known_error": "In our tests on 9 compounds of Fe, Co or Ni, G₀W₀ from r²SCAN with the basis correction and the self-energy's diagonal alone missed 9 measured band gaps by 0.3 eV on average (by 35% in the median) and by 0.4 at worst, and was too wide in 8 and too narrow in 1. Spin–orbit coupling was included in 7 of those tests."}, "notes": ["If the gap lies between d levels of Co, it is among the least sure in GW, and can change by over 0.5 eV with the functional that GW starts from.", "Coordinates of k are in the reciprocal axes of the conventional cell."], "caution": "Some of these results are doubtful; see the notes after them.", "structure": {"cell": {"a": 5.903, "b": 5.712, "c": 12.747, "beta": 90.1}, "sites": [["Co", "2a", 0.0078, 0, 0.3784], ["Co", "2a", 0.4811, 0.0689, 0.8852], ["Si", "2a", 0.0634, 0.5364, 0.9276], ["Si", "2a", 0.0792, 0.369, 0.4542], ["Si", "2a", 0.1734, 0.5051, 0.1805], ["Si", "2a", 0.3613, 0.9503, 0.4272], ["Si", "2a", 0.3723, 0.9707, 0.7227], ["Si", "2a", 0.473, 0.9375, 0.1717], ["P", "2a", 0.0252, 0.1264, 0.6739], ["P", "2a", 0.124, 0.1423, 0.9264], ["P", "2a", 0.1315, 0.1107, 0.2196], ["P", "2a", 0.3463, 0.5778, 0.6797], ["P", "2a", 0.4134, 0.6973, 0.9506], ["P", "2a", 0.4391, 0.5527, 0.4277]], "relaxed_in": "r²SCAN", "starting_structure": "a calculated one from the Materials Project"}, "values": {"band_gap_eV": 1.75, "gap_type": "indirect, but nearly direct", "valence_top_at": "zone-boundary point k = (0, 0.5, 0)", "conduction_bottom_at": "near k = (0.4, 0.47, −0.04)", "least_direct_gap_eV": 1.84, "least_direct_gap_at": "near k = (0.21, 0.37, 0.46)", "numerical_error_eV": 0.26, "quasiparticle_weight_at_valence_top": 0.74, "quasiparticle_weight_at_conduction_bottom": 0.75, "gap_between_the_same_states_in_r²SCAN_eV": 1.5, "gap_between_the_same_states_with_bare_exchange_eV": 6.8}, "measured": ["Measured: band gap 1.46 eV (powder, diffuse reflectance).", "Measured: smallest direct gap 1.63 eV (powder, diffuse reflectance)."], "ground_state": {"method": "r²SCAN", "program": "dft", "energy_above_hull_meV_per_atom": 0, "band_gap_eV": 1.48, "magnetic_order": "none"}, "notes_on_the_results": {"notes": ["In r²SCAN the valence-band top is at a point near k = (0.42, 0, −0.08), where G₀W₀'s band is too near its own top to tell which is higher.", "On 18 k-points, with the screening and the empty bands cut off at 100 eV, G₀W₀'s gap is an unconverged 1.88 eV between the final edge states. Extrapolating the mesh, from 9 and 18 points, changes that by −0.01 eV. The DFT code's own correction for the incomplete basis, taken from two further runs on that finer mesh, one without it and one with it and with the program's own choice of bands and screening cutoff, changes it by −0.12 eV. An edge lies between the mesh's points, where the correction is interpolated. The numerical error is about ±0.26 eV, mostly from the basis. The basis's share of that error isn't measured for this crystal, but is taken as 40% of the correction, and at least 0.25 eV.", "The compact d levels of Co converge very slowly with the basis in GW, so where they form a band edge, the gap rests on the DFT code's correction for that basis, and may be off by a few tenths of an eV. Its accuracy isn't established for Co, where the error may be larger.", "As is usual, this G₀W₀ takes only the self-energy's diagonal, and linearises the quasiparticle equation. The weights Z are from the runs without the basis correction.", "The DFT code gives the quasiparticle levels and their correction for the basis, and our own scripts extrapolate them in k-points and interpolate them onto a denser mesh of k-points."]}, "run_times": {"this_property": ["G₀W₀@r²SCAN quasiparticle energies with their ground state, 2 runs (28 atoms, 1,064 bands, 100 eV screening cutoff): 45 s (9 k-points) and 89 s (18 k-points) on 16 vCPUs.", "r²SCAN single point with band energies (28 atoms, 24 k-points, bands at 8 k-points): 19 s on 4 vCPUs (Intel Xeon).", "G₀W₀@r²SCAN quasiparticle energies without the basis correction, with their ground state (28 atoms, 18 k-points, 1,064 bands, 100 eV screening cutoff): 3.6 min on 16 vCPUs (Intel Xeon).", "G₀W₀@r²SCAN quasiparticle energies with the basis correction, with their ground state (28 atoms, 18 k-points, 628 bands, 100 eV screening cutoff): 3.2 min on 16 vCPUs (Intel Xeon).", "Together these used 2.4 vCPU-hours."]}}